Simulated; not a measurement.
{"film": "Mo", "face": "Mo(321)", "precursor": "MoO2(acac)2", "co_reactants": ["O2"], "abbreviations": {"Hacac": "acetylacetone (enol), C5H8O2", "acac": "acetylacetonate, C5H7O2"}, "about": "A calculated cycle of thermal atomic layer deposition (ALD), in growth on one face of the film itself, so it says nothing of nucleation on another material. Its values are calculated, and use a measurement only where they say so. The precursor and the process may never have been tried, and volatility wasn't calculated. * marks an adsorbed species, (g) a gas and (s) a solid. Formulas show which atoms are joined, and no multiple bonds.", "caveat": "In rev-vdW-DF2's tests of this slab with Cl, CO and an adatom, a finer k-mesh than the energies' moved an energy of adsorption by up to 0.02 eV (0.9%), a wider cell (where the site was the same) by 0.010 eV (0.5%), and more held layers by 0.007 eV (0.4%), where the percentages are of those energies' mean size.", "series": ["Thermal ALD on Mo(321) with O2, in which the metal's precursor changes", "Thermal ALD on Mo(321) from MoO2(acac)2, in which the co-reactant changes", "Thermal ALD from MoO2(acac)2 and O2, in which the film or its face changes"], "conditions": "MoO2(acac)2 at 10 Pa for 2 s, then O2 at 100 Pa for 10 s, each followed by 5 s in vacuum.", "method": {"slab": "The slab was cut from the crystal at rev-vdW-DF2's lattice (a = 3.149 Å), and is 8.2 Å thick, with its lowest 45% of atoms held. It has narrow (110) terraces, between close-packed steps.", "dft": "Plane-wave PAW DFT in our DFT code. Each adsorbed fragment and each step was calculated alone on a slab about 11 to 14 Å wide. Learned potentials proposed poses and paths, and rev-vdW-DF2 gave the structures and the adsorbates' harmonic vibrations. r²SCAN+rVV10, optB88-vdW and RPBE are single points on those. optB88-vdW is close kin to rev-vdW-DF2, so their agreement shows little. RPBE has no dispersion, and can leave a molecule unbound on those structures, which acts as a false barrier to its landing, so its kinetics means little for bulky precursors.", "network": "The steps were listed by rule: the loss of each ligand, the scissions of small fragments, chosen transfers of H and of ligands, and the ways to volatile products. A step outside that list may be faster. A metal complex or silane that any of our cycles doses is taken only in the pose in which it lands, even where a step makes it on the face. Some have a form that is lower by 0.2 to about 2 eV, so such a step can be far too slow. A larger ligand breaks down only by the one or two routes that a rough search with the learned potential PET-MAD found easiest, and takes H in one order. That choice matters: for one Ru precursor, adding other cycles' carbon fragments cut the growth 7 to 600 times, and the precursor's own deposition thousands of times.", "rates": "Harmonic transition-state theory, on the adsorbates' own modes less a saddle's lowest, with those under 50 cm⁻¹ raised to that, and ideal gases with their full entropy. There's no tunnelling, and equivalent paths count once. Diffusion and a molecule's landing in its adsorbed state are assumed to have no barrier. An atom joins or leaves a solid, with no barrier, as a bare adatom. On a flat face a lone one usually lies well above the solid, so the last ligand may leave more easily at a real step or island. A metal atom can also do so with one of the face's O, as at a kink, and in a further run with one halogen. Either can give etching, which may or may not be real. Where DFT's layers of a compound film's own elements, or of Al or Zn, gather into islands, atoms also pass straight between those and the solids, which can speed etching as well as growth, though a step's values are a lone adatom's. Other atoms first have to leave theirs.", "simulation": "Our own mean-field rate equations, with 15 sites a nm² and nothing fitted to measurements, ran from the clean face for up to 100 cycles. Residues can go on building up for thousands, so even a growth that isn't marked as still changing may later fall, or stop. By-products never return, one with a metal, Si or B but no C or H leaves no faster than its vapour pressure in that functional allows (where it isn't also a reactant, and the calculated solids and 100 Pa of O2 can make it up; RPBE's is often many powers of ten above the others', and can give false etching), and the face keeps its structure. In a cycle, residues stay on top and block the face, and a solid that their chemical potentials favour is only noted. The precursor was also run by itself, on the steps that all its cycles on this face share, and once more with its metal's carbides, nitrides, oxides and phosphides free to grow and one atomic layer of the film within reach. Any carbon of its own can also become graphite, with no barrier, in a third such run, and in no other. In those three its own O, and its N except on a nitride, are crowded as its other fragments are. No other solid has a surface of its own, so the model can miss the growth of an oxide that ends a real window. The cycles ended sooner only where they repeated exactly, or were very slow to integrate. Any others are marked as still changing if their deposit varied by over 5% plus 0.005 atoms a nm² in the last 30, unless they swing. A swing's mean can depend on the time steps. Bare foreign adatoms that are under 1e-20 a site name no solid, unless the face also holds islands of them, or bare carbon chains.", "crowding": "A fragment's binding weakens as in DFT's layers of it, or of one with the same two or more atoms other than H, and steeply beyond the densest, which a small cell can make too sharp for a large ligand. Any other, and NH3, is raised by the layer's spreading pressure times its van der Waals footprint, and if it's volatile by at most its binding. Any attraction in DFT's layers is left out, unless single atoms gather into islands. A gas with a calculated vapour pressure counts as volatile above 1e-4 Pa, a sharp switch that can itself start or stop the growth. Only this cycle's own layers lend their curves, so another cycle on this face may crowd the same fragment differently. A molecule that may lie on top of the layer takes almost no room, so one that evaporates slowly can pile up past a layer. A metal complex's saddle is raised as its reactants are, and any other by the mean of its two sides. There are no hydrogen bonds between unlike species, so NH3 and H2O are hindered too much. In 5678 of our rev-vdW-DF2 calculations of a fragment or a saddle in a layer of another, made after this rule was chosen, the mean rise was 0.52 eV, and 0.80 eV by this rule, whose mean error was 0.50 eV (77% of the rises' mean size). 40% of those layers were of O, CO, Cl or F, and 75% on pure metals. A full layer can jam, since a step's products need their whole size in it, which can give a false lack of growth. Growth can be very sensitive to those sizes: making one residue 7% smaller cut one cycle's a hundredfold, and giving fragments that differ only in H their own sizes, in place of one, moved some onsets by over 200 K, in several functionals alike. The model also assumes that H crowds only H, that bare metal atoms crowd only each other, that a co-reactant's own O, N, halogen, Si, B, Al or Zn species crowd only each other (but for O beside a halide or oxide precursor), and that all the rest crowd each other. In DFT's layers those groups do crowd each other. The assumption stands in for a real layer's defects and for reactions on top of it, so the groups' amounts can add up to more than a real face holds. One further run has a single group. Where a layer was calculated in two cells, and its lone fragment binds more strongly in the wider one than in the narrower, that gain is left out, as is any smaller repulsion."}, "checks_against_measurements": ["This model missed our pass mark against published processes (70% of each outcome right, and temperatures within 50 K, better than guessing their median and 75% in order). So did an earlier version, whose cases guided its changes. It ran at its own doses, on flat faces, and is fitted to no case, but wasn't built blind to any. Growth counted, self-limited or not, at any temperature that the paper tried, unless one foreign solid stayed favoured. The figures are rev-vdW-DF2's. Its new cases are too few for a pass. Of 6 processes that grew the metal, it grew it in 3, but all of those are just old cases with one more dose. In 6 that grew an oxide or a nitride, it grew no metal, but nothing else either. For 7 precursors, its temperatures of decomposition were a mean 219 K from the published ones (42% of the absolute temperature; +162 K with its sign), or 120 K (23%; +40 K) if their carbon can become graphite, against 85 K for guessing their median. Many of the published ones are only upper bounds, and one is disputed. On the old cases, which are no test of the changes, it grew the metal in 19 of the 24 that did (RPBE in 4, and rev-vdW-DF2 in 2 if every adsorbate crowds every other), and wrongly in 3 of the 11 that didn't. It was off by 78 K (16%; +58 K) in 18 lowest reported temperatures of growth, against 47 K for guessing, and by 267 K (50%; +255 K) in 8 of decomposition, or 126 K (24%; +37 K) with graphite, against 86 K. Temperatures outside 50 to 650 °C count as those ends, and without graphite 9 of the 15 precursors didn't decompose below 650 °C. Most of the processes that grew the metal burn the ligands of Ru, Rh or Ir, and none confirms the model's growth from a chloride, or of a silicide or an aluminide.", "The model also missed our pass mark on published processes for Co, Cu, Ni, Pt, W and four nitrides, with no silicide or aluminide among them. They were listed beforehand, but the model was then changed after runs on closely related cycles, and a few weren't calculated. In rev-vdW-DF2 it grew the metal in 13 of 15 that did (7 if every adsorbate crowds every other, and 4 in RPBE), though two of those were only a Cu precursor's own decomposition. The count stayed at 13 until more of nitrogen's steps were added, which made it 14, but that came after these results had been seen, so the gain is no test. It grew the metal in just 2 of 12 more that had been set aside as poorer tests. It grew a conducting nitride in 2 of 10 that did, and only from 450 °C. Of 28 that gave an oxide, another nitride or nothing, it wrongly grew the conductor in 11 (4 with that crowding), and nothing in 14. With O₂ or O₃ as the only co-reactant, all 12 processes of Co, Cu, Ni and W really gave oxides, but it gave the metal in 7. It was off by a mean 122 K (23% of the absolute temperature; +89 K with its sign) in 11 lowest reported temperatures of growth, most of all on the nitrides, against 79 K for guessing their median. In 11 temperatures of decomposition, many only bounds and none on Cu or Ni, it was off by 264 K (51%; +264 K), or 135 K (26%; +84 K) with graphite, against 66 K. Those figures count as 650 °C the 2 that didn't grow below that, and the 7 that didn't decompose (1 with graphite).", "Against the tabulated enthalpies of 26 whole reactions of 12 precursors (halides, carbonyls and RuO₄), for each molecule of precursor, the mean absolute error was 1.57 eV (47% of the mean size) in rev-vdW-DF2, 1.59 (47%) in r²SCAN+rVV10, 1.94 (57%) in optB88-vdW and 1.76 (52%) in RPBE. Every one was too far uphill in every method, so the methods' spread doesn't show this error. VASP repeated three of them in all but RPBE, and was a further 0.05 to 0.36 eV uphill (2% to 13% of the error). In rev-vdW-DF2, 93 differences between them of over 0.3 eV (5.1 on average) were 15% off, and 95% had the right sign. So rev-vdW-DF2 missed our pass mark (0.5 eV and 15%). For 3 that burn two precursors' ligands, the mean absolute error was 5.53 eV (8.9% of the mean size) in rev-vdW-DF2, 4.46 (7.1%) in r²SCAN+rVV10, 5.67 (9.1%) in optB88-vdW and 4.88 (7.8%) in RPBE. So rev-vdW-DF2 missed our pass mark (the same).", "Against 15 barriers of small molecules on Ru, Rh, Ir and NiAl, derived from measurements (three are those of functionals that match molecular beams, one of them RPBE), the mean absolute error was 0.41 eV (46% of the mean size) in rev-vdW-DF2, 0.50 (55%) in r²SCAN+rVV10, 0.35 (39%) in optB88-vdW and 0.16 (18%) in RPBE. On average rev-vdW-DF2 put the 7 from the gas 0.56 eV (77%) too low, the 5 splittings on the surface 0.29 eV (31%) too low and the 3 recombinations 0.28 eV (22%) too high. In rev-vdW-DF2, 29 differences between them of over 0.2 eV (0.87 on average) were 58% off, and 86% had the right sign. So rev-vdW-DF2 missed our pass mark (0.2 eV and 25%, with differences under 50% off and 85% right in sign). RPBE met it. Trends between faces are barely tested. No measured case had a halogen, a precursor or a large ligand, or was on Mo or a silicide.", "Against 9 binding energies of H, O and small molecules on Ru, Rh and Ir, derived from measurements, the mean absolute error was 0.33 eV (29% of the mean size) in rev-vdW-DF2, 0.49 (43%) in r²SCAN+rVV10, 0.33 (29%) in optB88-vdW and 0.29 (25%) in RPBE. In rev-vdW-DF2, all of them were too strong. RPBE's error is mostly that of NH₃ and two alkanes, which it binds too weakly or not at all. In rev-vdW-DF2, 7 differences between them of over 0.2 eV (0.61 on average) were 25% off, and 100% had the right sign. So rev-vdW-DF2 missed our pass mark (0.2 eV and 25%, with differences under 50% off and 85% right in sign). Trends between faces are barely tested. No measured case had a halogen, a precursor or a large ligand, or was on Mo or a compound."], "this_network": {"fragments": 92, "steps": {"with a saddle": 171, "with no saddle on their lowest proposed path": 5, "with an estimated top": 5}, "layers": 11}, "how_steps_are_given": "Each functional's list is the reaction energy and the barrier (electronic, in eV), and log10 of the rate constant per second at 200, 300 and 400 °C. All are for the bare face, and count from reactants that lie apart, so crowding changes them. A rate is the constant times each reactant's coverage, and a landing's is for one site at its dose's pressure. The bonds and the prefactor are rev-vdW-DF2's, and the prefactor goes with the electronic barrier at 300 °C. The lists of fastest steps rank only scissions, chosen transfers and desorption, and not additions or most other reverse steps, which may be faster.", "cycle": {"simulation": "rev-vdW-DF2's at 400 °C", "outcome": "no growth of Mo, with solid MoO2 favoured", "route": "A closed route for one unit of film, which doesn't run at any useful rate. It's pieced together from the commonest steps in any of that simulation's cycles, with a preference for taking up a co-reactant and for ordinary by-products.", "net": {"reaction": "MoO2(acac)2(g) + 11/2 O2(g) → Mo(s) + 10 CO(g) + 7 H2O(g)", "electronic energy, and free energy at 200, 300 and 400 °C with each gas at 1 bar, in eV": {"rev-vdW-DF2": [-9.43, -17.92, -19.55, -21.17], "r²SCAN+rVV10": [-8.39, -16.87, -18.51, -20.13], "optB88-vdW": [-9.55, -18.03, -19.67, -21.28], "RPBE": [-11.05, -19.53, -21.16, -22.78]}, "agreement": "The functionals agree on the sign at 300 °C, where they differ by up to 2.65 eV, or 13% of its mean size.", "by_other_methods": {"about": "Enthalpy at 298 K, partly from measurement. The gases and the solid's free atoms are in each method, in Gaussians, with rev-vdW-DF2's vibrations. The atoms condense by their elements' measured enthalpies of sublimation (CRC Handbook, 2000), and a compound forms from its elements in rev-vdW-DF2. It has no spin–orbit coupling, whose lowering of a heavy atom would put deposition further downhill. No rate or simulation uses it. Against the tabulated enthalpies of 12 reductions of gaseous halides and oxides by H₂, the mean absolute error was 0.46 eV (20% of the mean size) in ωB97M-V, 0.55 (23%) in ωB97M(2) and 0.35 (15%) in CCSD(T). So ωB97M-V missed our pass mark (0.5 eV and 15%). On the 26 reactions by which the slabs' methods were checked, the mean absolute error was 0.72 eV (21% of the mean size) in ωB97M-V, 0.85 (25%) in ωB97M(2) and 0.32 (9.4%) in CCSD(T). On the 3 that burn ligands, the mean absolute error was 1.68 eV (2.7% of the mean size) in ωB97M-V, 1.68 (2.7%) in ωB97M(2) and 0.32 (2.1%) in CCSD(T) (on the 1 that gave a value). No scored case had Rh or Ir.", "enthalpy_at_25_°C_eV": {"CCSD(T)": -16.74, "ωB97M-V": -16.15, "ωB97M(2)": -15.36}}}, "doses": [{"dose": "MoO2(acac)2", "sum": "MoO2(acac)2(g) + 11 O* → Mo(s) + 10 CO(g) + 7 H2O(g)", "steps": [{"step": "MoO2(acac)2(g) → MoO2(acac)2*", "rev-vdW-DF2": [-7.17, 0.0, 3.7, 3.6, 3.6], "r²SCAN+rVV10": [-8.0, 0.0, 3.7, 3.6, 3.6], "optB88-vdW": [-6.97, 0.0, 3.7, 3.6, 3.6], "RPBE": [-3.54, 0.0, 3.7, 3.6, 3.6]}, {"step": "MoO2(acac)2* → MoO2(acac)* + acac*", "note": "Its lowest proposed path had no saddle. Any further barrier is the height of a pose on that path over the lowest one.", "rev-vdW-DF2": [-1.91, 7.7, 8.7, 9.4], "r²SCAN+rVV10": [-2.15, 0.55, 6.6, 7.8, 8.7], "optB88-vdW": [-1.71, 0.23, 10.0, 10.6, 11.1], "RPBE": [-1.48, 0.0, 13.0, 13.1, 13.1], "log10_prefactor": 12.6}, {"step": "MoO2(acac)* → MoO(acac)* + O*", "rev-vdW-DF2": [-0.87, 0.28, 9.9, 10.5, 10.8], "r²SCAN+rVV10": [-0.92, 0.32, 9.6, 10.2, 10.6], "optB88-vdW": [-0.94, 0.25, 10.2, 10.7, 11.0], "RPBE": [-0.99, 0.11, 11.8, 12.0, 12.1], "bonds_at_the_saddle": "Mo–O 2.62 Å", "log10_prefactor": 13.0}, {"step": "MoO(acac)* → MoO* + acac*", "rev-vdW-DF2": [0.17, 0.67, 6.0, 7.3, 8.2], "r²SCAN+rVV10": [0.23, 0.77, 4.9, 6.4, 7.4], "optB88-vdW": [0.18, 0.54, 7.3, 8.4, 9.2], "RPBE": [-0.06, 0.21, 10.9, 11.4, 11.7], "bonds_at_the_saddle": "Mo–C 3.02 Å", "log10_prefactor": 13.2}, {"step": "acac* → CH3C(O)CHC(CH2)O* + H*", "times": "2", "rev-vdW-DF2": [-0.64, 0.38, 10.0, 10.5, 10.9], "r²SCAN+rVV10": [-0.77, 0.36, 10.1, 10.6, 11.0], "optB88-vdW": [-0.58, 0.42, 9.6, 10.2, 10.6], "RPBE": [-0.47, 0.53, 8.4, 9.2, 9.8], "bonds_at_the_saddle": "C–H 1.46 Å", "log10_prefactor": 13.8}, {"step": "CH3C(O)CHC(CH2)O* → CH2C(O)CHC(CH2)O* + H*", "times": "2", "rev-vdW-DF2": [-0.37, 0.55, 7.9, 8.8, 9.3], "r²SCAN+rVV10": [0.56, 7.8, 8.6, 9.2], "optB88-vdW": [-0.36, 0.6, 7.4, 8.3, 9.0], "RPBE": [-0.2, 0.75, 5.7, 6.9, 7.8], "bonds_at_the_saddle": "C–H 1.46 Å", "log10_prefactor": 13.6}, {"step": "CH2C(O)CHC(CH2)O* → CH2C(O)CHC(CH)O* + H*", "times": "2", "rev-vdW-DF2": [-0.73, 0.47, 9.5, 10.0, 10.5], "r²SCAN+rVV10": [-0.85, 0.46, 9.6, 10.2, 10.6], "optB88-vdW": [-0.66, 0.58, 8.3, 9.1, 9.6], "RPBE": [-0.54, 0.72, 6.8, 7.8, 8.6], "bonds_at_the_saddle": "C–H 1.56 Å", "log10_prefactor": 14.2}, {"step": "CH2C(O)CHC(CH)O* → CH2C(O)CHC(C)O* + H*", "times": "2", "rev-vdW-DF2": [-0.62, 0.3, 10.9, 11.4, 11.7], "r²SCAN+rVV10": [-0.69, 0.31, 10.8, 11.2, 11.5], "optB88-vdW": [-0.65, 0.33, 10.5, 11.0, 11.4], "RPBE": [-0.66, 0.32, 10.7, 11.2, 11.5], "bonds_at_the_saddle": "C–H 1.50 Å", "log10_prefactor": 14.0}, {"step": "CH2C(O)CHC(C)O* → CH2C(O)CC(C)O* + H*", "times": "2", "rev-vdW-DF2": [-0.05, 1.07, 3.6, 5.3, 6.5], "r²SCAN+rVV10": [-0.11, 1.12, 3.1, 4.9, 6.1], "optB88-vdW": [0.12, 1.28, 1.3, 3.4, 4.9], "RPBE": [0.12, 1.29, 1.2, 3.3, 4.8], "bonds_at_the_saddle": "C–H 1.61 Å", "log10_prefactor": 14.7}, {"step": "CH2C(O)CC(C)O* → CHC(O)CC(C)O* + H*", "times": "2", "rev-vdW-DF2": [-0.58, 0.39, 10.1, 10.7, 11.0], "r²SCAN+rVV10": [-0.66, 0.4, 10.0, 10.6, 11.0], "optB88-vdW": [-0.6, 0.44, 9.6, 10.2, 10.7], "RPBE": [-0.62, 0.4, 10.0, 10.5, 10.9], "bonds_at_the_saddle": "C–H 1.54 Å", "log10_prefactor": 14.1}, {"step": "CHC(O)CC(C)O* → CC(O)CC(C)O* + H*", "times": "2", "rev-vdW-DF2": [0.08, 0.91, 5.1, 6.5, 7.5], "r²SCAN+rVV10": [0.01, 0.92, 5.0, 6.4, 7.5], "optB88-vdW": [0.08, 1.01, 4.1, 5.7, 6.8], "RPBE": [0.03, 0.98, 4.4, 6.0, 7.1], "bonds_at_the_saddle": "C–H 1.64 Å", "log10_prefactor": 14.6}, {"step": "CC(O)CC(C)O* → CC(C)O* + CCO*", "times": "2", "rev-vdW-DF2": [-0.15, 1.2, 1.5, 3.7, 5.2], "r²SCAN+rVV10": [-0.18, 1.2, 1.6, 3.7, 5.2], "optB88-vdW": [-0.11, 1.28, 0.7, 2.9, 4.5], "RPBE": [-0.25, 1.19, 1.7, 3.8, 5.3], "bonds_at_the_saddle": "C–C 2.17 Å", "log10_prefactor": 14.2}, {"step": "CC(C)O* → CCO* + C*", "times": "2", "rev-vdW-DF2": [-0.25, 1.03, 3.2, 5.0, 6.3], "r²SCAN+rVV10": [-0.33, 1.06, 2.8, 4.7, 6.1], "optB88-vdW": [-0.31, 1.03, 3.2, 5.0, 6.3], "RPBE": [-0.34, 0.98, 3.7, 5.5, 6.7], "bonds_at_the_saddle": "C–C 2.15 Å", "log10_prefactor": 14.1}, {"step": "MoO* → Mo(s) + O*, as at a kink, with no saddle by assumption", "reaction_energy_eV": {"rev-vdW-DF2": -0.34, "r²SCAN+rVV10": -0.37, "optB88-vdW": -0.3, "RPBE": -0.28}}, {"step": "CCO* → CO* + C*", "times": "10", "rev-vdW-DF2": [0.04, 0.85, 4.3, 5.8, 6.9], "r²SCAN+rVV10": [0.06, 0.98, 2.9, 4.7, 6.0], "optB88-vdW": [0.04, 0.85, 4.3, 5.8, 6.9], "RPBE": [0.0, 0.85, 4.3, 5.9, 6.9], "bonds_at_the_saddle": "C–C 1.98 Å", "log10_prefactor": 13.3}, {"step": "CO* → CO(g)", "times": "10", "rev-vdW-DF2": [2.23, 2.23, -7.3, -3.2, -0.4], "r²SCAN+rVV10": [2.42, 2.42, -9.3, -4.9, -1.8], "optB88-vdW": [2.12, 2.12, -6.1, -2.3, 0.4], "RPBE": [1.59, 1.59, -0.5, 2.4, 4.4], "log10_prefactor": 16.4}, {"step": "2 C* → C2*", "times": "6", "rev-vdW-DF2": [-0.3, 1.32, -0.6, 1.9, 3.6], "r²SCAN+rVV10": [-0.34, 1.4, -1.5, 1.1, 3.0], "optB88-vdW": [-0.32, 1.34, -0.8, 1.7, 3.5], "RPBE": [-0.36, 1.28, -0.1, 2.2, 3.9], "bonds_at_the_saddle": "C–C 1.97 Å", "log10_prefactor": 13.5}, {"step": "C2* + O* → CCO*", "times": "6", "rev-vdW-DF2": [1.62, 1.89, -7.2, -3.7, -1.3], "r²SCAN+rVV10": [1.78, 2.08, -9.2, -5.4, -2.7], "optB88-vdW": [1.64, 1.9, -7.4, -3.8, -1.4], "RPBE": [1.56, 1.85, -6.9, -3.4, -1.0], "bonds_at_the_saddle": "C–O 1.71 Å", "log10_prefactor": 12.9}, {"step": "H* + O* → OH*", "times": "14", "rev-vdW-DF2": [0.78, 1.6, -3.4, -0.5, 1.6], "r²SCAN+rVV10": [0.85, 1.74, -5.0, -1.8, 0.5], "optB88-vdW": [0.78, 1.66, -4.1, -1.1, 1.1], "RPBE": [0.66, 1.68, -4.3, -1.2, 1.0], "bonds_at_the_saddle": "O–H 1.29 Å", "log10_prefactor": 13.6}, {"step": "2 OH* → H2O* + O*", "times": "7", "note": "Its lowest proposed path had no saddle. Any further barrier is the height of a pose on that path over the lowest one.", "rev-vdW-DF2": [0.94, 0.94, 3.2, 4.7, 5.8], "r²SCAN+rVV10": [1.05, 1.05, 2.0, 3.7, 4.9], "optB88-vdW": [0.99, 0.99, 2.7, 4.3, 5.4], "RPBE": [1.0, 1.23, -0.4, 1.7, 3.2], "log10_prefactor": 13.0}, {"step": "H2O* → H2O(g)", "times": "7", "rev-vdW-DF2": [0.85, 0.85, 6.8, 8.2, 9.1], "r²SCAN+rVV10": [0.98, 0.98, 5.4, 7.1, 8.2], "optB88-vdW": [0.85, 0.85, 6.8, 8.2, 9.2], "RPBE": [0.47, 0.47, 10.8, 11.5, 12.0], "log10_prefactor": 15.7}]}, {"dose": "O2", "sum": "11/2 O2(g) → 11 O*", "steps": [{"step": "O2(g) → O2*", "times": "11/2", "rev-vdW-DF2": [-3.82, 0.0, 5.2, 5.1, 5.1], "r²SCAN+rVV10": [-3.92, 0.0, 5.2, 5.1, 5.1], "optB88-vdW": [-3.86, 0.0, 5.2, 5.1, 5.1], "RPBE": [-3.13, 0.0, 5.2, 5.1, 5.1]}, {"step": "O2* → 2 O*, with no saddle by assumption", "times": "11/2", "note": "Many starts of O2* fell apart as they relaxed on the learned potential PET-MAD, so the simulation lets it split and rejoin with no saddle, beside any path that has one. DFT didn't test that.", "reaction_energy_eV": {"rev-vdW-DF2": -4.68, "r²SCAN+rVV10": -4.94, "optB88-vdW": -4.68, "RPBE": -4.44}}]}]}, "competing_reactions": {"fastest_steps_of_each_reactant_and_ligand": {"MoO2(acac)2*": [{"step": "MoO2(acac)2* → MoO(acac)2* + O*", "rev-vdW-DF2": [-1.41, 0.14, 10.9, 11.1, 11.3], "r²SCAN+rVV10": [-1.65, 0.14, 10.8, 11.1, 11.3], "optB88-vdW": [-1.26, 0.15, 10.8, 11.0, 11.2], "RPBE": [-0.81, 0.15, 10.7, 11.0, 11.2], "bonds_at_the_saddle": "Mo–O 3.33 Å", "log10_prefactor": 12.3}, {"step": "MoO2(acac)2* → MoO2(acac)* + acac*", "values": "as above"}, {"step": "MoO2(acac)2* → MoO2(CH3C(O)CHC(CH2)O)(acac)* + H*", "rev-vdW-DF2": [-1.48, 0.59, 7.7, 8.6, 9.3], "r²SCAN+rVV10": [-1.71, 0.5, 8.6, 9.4, 9.9], "optB88-vdW": [-1.28, 0.62, 7.3, 8.3, 9.1], "RPBE": [-0.7, 0.42, 9.5, 10.1, 10.6], "bonds_at_the_saddle": "C–H 1.40 Å", "log10_prefactor": 13.8}, {"step": "MoO2(acac)2* → MoO2(acac)2(g)", "rev-vdW-DF2": [7.17, 7.17, -55.4, -41.9, -32.5], "r²SCAN+rVV10": [8.0, 8.0, -64.3, -49.3, -38.8], "optB88-vdW": [6.97, 6.97, -53.3, -40.2, -31.0], "RPBE": [3.54, 3.54, -16.8, -10.0, -5.3], "log10_prefactor": 21.1}], "O2*": [{"step": "O2* → 2 O*", "note": "Its lowest proposed path had no saddle. Any further barrier is the height of a pose on that path over the lowest one.", "rev-vdW-DF2": [-4.68, 0.0, 13.0, 13.1, 13.1], "r²SCAN+rVV10": [-4.94, 0.0, 13.0, 13.1, 13.1], "optB88-vdW": [-4.68, 0.0, 13.0, 13.1, 13.1], "RPBE": [-4.44, 0.0, 13.0, 13.1, 13.1], "log10_prefactor": 13.1}, {"step": "O2* → O2(g)", "rev-vdW-DF2": [3.82, 3.82, -23.7, -16.7, -11.8], "r²SCAN+rVV10": [3.92, 3.92, -24.7, -17.6, -12.6], "optB88-vdW": [3.86, 3.86, -24.1, -17.1, -12.1], "RPBE": [3.13, 3.13, -16.4, -10.7, -6.7], "log10_prefactor": 16.9}], "acac*": [{"step": "acac* → CH3C(O)CHC(CH2)O* + H*", "values": "as above"}, {"step": "acac* + O* → CH3C(O)CHC(CH2)O* + OH*", "rev-vdW-DF2": [0.14, 1.26, 0.3, 2.5, 4.1], "r²SCAN+rVV10": [0.08, 1.33, -0.5, 1.9, 3.6], "optB88-vdW": [0.2, 1.14, 1.6, 3.6, 5.0], "RPBE": [0.19, 1.04, 2.6, 4.4, 5.7], "bonds_at_the_saddle": "C–H 1.46 Å, H–O 1.19 Å", "log10_prefactor": 13.6}]}, "the_precursor_alone": {"about": "One dose and purge of the precursor on the clean face at 400 °C, in rev-vdW-DF2's simulation.", "gases_given_off_less_taken_up_per_nm2": {"H2(g)": 15, "CO(g)": 12, "MoO2(acac)2(g)": -2.1}, "left_on_each_nm2": {"C*": 5.3, "C2*": 1.9, "O*": 0.85}, "one_of_its_routes": "MoO2(acac)2(g) → Mo(s) + 6 CO(g) + 7 H2(g) + 4 C*", "steps": [{"step": "MoO2(acac)2(g) → MoO2(acac)2*", "values": "as above"}, {"step": "MoO2(acac)2* → MoO2(acac)* + acac*", "values": "as above"}, {"step": "MoO2(acac)* → MoO(acac)* + O*", "values": "as above"}, {"step": "MoO(acac)* → MoO* + acac*", "values": "as above"}, {"step": "acac* → CH3C(O)CHC(CH2)O* + H*", "times": "2", "values": "as above"}, {"step": "CH3C(O)CHC(CH2)O* → CH2C(O)CHC(CH2)O* + H*", "times": "2", "values": "as above"}, {"step": "CH2C(O)CHC(CH2)O* → CH2C(O)CHC(CH)O* + H*", "times": "2", "values": "as above"}, {"step": "CH2C(O)CHC(CH)O* → CH2C(O)CHC(C)O* + H*", "times": "2", "values": "as above"}, {"step": "CH2C(O)CHC(C)O* → CH2C(O)CC(C)O* + H*", "times": "2", "values": "as above"}, {"step": "CH2C(O)CC(C)O* → CHC(O)CC(C)O* + H*", "times": "2", "values": "as above"}, {"step": "CHC(O)CC(C)O* → CC(O)CC(C)O* + H*", "times": "2", "values": "as above"}, {"step": "CC(O)CC(C)O* → CC(C)O* + CCO*", "times": "2", "values": "as above"}, {"step": "CC(C)O* → CCO* + C*", "times": "2", "values": "as above"}, {"step": "CCO* → CO* + C*", "times": "4", "values": "as above"}, {"step": "MoO* → Mo(s) + O*, as at a kink, with no saddle by assumption", "values": "as above"}, {"step": "C* + O* → CO*", "times": "2", "rev-vdW-DF2": [1.35, 1.9, -6.9, -3.4, -0.9], "r²SCAN+rVV10": [1.5, 2.06, -8.6, -4.8, -2.1], "optB88-vdW": [1.36, 1.9, -6.9, -3.4, -0.9], "RPBE": [1.21, 1.83, -6.2, -2.8, -0.4], "bonds_at_the_saddle": "C–O 1.81 Å", "log10_prefactor": 13.3}, {"step": "CO* → CO(g)", "times": "6", "values": "as above"}, {"step": "2 H* → H2*", "times": "7", "rev-vdW-DF2": [1.09, 1.13, 1.6, 3.8, 5.3], "r²SCAN+rVV10": [1.22, 1.23, 0.1, 2.6, 4.3], "optB88-vdW": [1.1, 1.15, 1.4, 3.6, 5.1], "RPBE": [1.1, 1.13, 1.5, 3.7, 5.2], "bonds_at_the_saddle": "H–H 1.11 Å", "log10_prefactor": 13.7}, {"step": "H2* → H2(g)", "times": "7", "rev-vdW-DF2": [0.44, 0.44, 10.3, 11.0, 11.5], "r²SCAN+rVV10": [0.57, 0.57, 8.9, 9.9, 10.5], "optB88-vdW": [0.41, 0.41, 10.6, 11.3, 11.8], "RPBE": [0.27, 0.27, 12.1, 12.5, 12.8], "log10_prefactor": 14.9}]}, "by_thermodynamics": {"about": "Each reactant's most favourable overall reaction by itself or with the film, whatever its rate, among the calculated solids and this network's gases, by rev-vdW-DF2's free energy at 300 °C.", "MoO2(acac)2": {"reaction": "22 Mo(s) + MoO2(acac)2(g) → 10 Mo2C(s) + 3 MoO2(s) + 7 H2(g)", "electronic energy, and free energy at 200, 300 and 400 °C with each gas at 1 bar, in eV": {"rev-vdW-DF2": [-9.83, -14.19, -14.71, -15.26], "r²SCAN+rVV10": [-9.15, -13.51, -14.02, -14.58], "optB88-vdW": [-9.86, -14.22, -14.74, -15.29], "RPBE": [-4.79, -9.15, -9.66, -10.22]}, "agreement": "The functionals agree on the sign at 300 °C, where they differ by up to 5.08 eV, or 38% of its mean size."}, "O2": {"reaction": "Mo(s) + O2(g) → MoO2(s)", "electronic energy, and free energy at 200, 300 and 400 °C with each gas at 1 bar, in eV": {"rev-vdW-DF2": [-6.27, -5.32, -5.13, -4.94], "r²SCAN+rVV10": [-6.48, -5.53, -5.34, -5.15], "optB88-vdW": [-6.56, -5.61, -5.42, -5.23], "RPBE": [-5.19, -4.23, -4.04, -3.86]}, "agreement": "The functionals agree on the sign at 300 °C, where they differ by up to 1.38 eV, or 28% of its mean size."}}, "decomposition_in_the_gas": {"method": "Single points in Gaussian bases in our DFT code, on PBE0-D3(BJ) structures, for the single steps that a search with the learned potential OrbMol-v2 found likeliest. Saddles have transition-state theory's rates, and bonds that break without one a ceiling, from rejoining at every collision. The rates are for 10 Pa of the vapour in 100 Pa of N2, and are forward ones alone, so less is lost where the products rejoin. Surfaces, chains and routes of several steps aren't counted, and can be far faster. Against 5 measured rates of silanes' and aluminium alkyls' eliminations at high pressure, the rates were off by a mean factor of 18.1 in ωB97M-V, 19.8 in PBE0-D3(BJ) and 86.0 in r²SCAN-D4. As free-energy barriers, in ωB97M-V, 8 differences between them of over 0.2 eV (0.68 on average) were 29% off, and 100% had the right sign. So ωB97M-V missed our pass mark (tenfold, with differences under 50% off and 85% right in sign). No transition metal's rate was checked, nor the slowing at low pressure. These rates aren't in the simulation.", "MoO2(acac)2": {"fastest_at_400_°C": "MoO2(acac)2 → MoO2(CH3C(O)CHC(CH2)O) + Hacac", "log10 of the calculated channels' forward rate per second at 200, 300 and 400 °C": {"ωB97M-V": [-7.6, -4.1, -1.4], "PBE0-D3(BJ)": [-6.2, -2.9, -0.6], "r²SCAN-D4": [-5.9, -2.7, -0.4], "ωB97M(2)": [-8.1, -4.5, -2.0], "CCSD(T)": [-8.0, -4.4, -1.9]}}, "O2": {"fastest_at_400_°C": "O2 → 2 O", "log10 of a ceiling on the calculated channels' forward rate per second at 200, 300 and 400 °C": {"ωB97M-V": [-48.3, -38.7, -32.0], "PBE0-D3(BJ)": [-49.1, -39.4, -32.5], "r²SCAN-D4": [-51.4, -41.2, -34.1], "ωB97M(2)": [-47.9, -38.4, -31.7], "CCSD(T)": [-45.8, -36.6, -30.2]}}}}, "simulated_growth": {"about": "Simulated every 25 °C. Growth is the metal's atoms a nm² in the last cycle, and counts from 0.15. It's unlimited, as in chemical vapour deposition, if it's over 30 or if a dose of the precursor by itself still deposits over a quarter as much after 200 to 1,900 s of it, on the shared steps, which lack any traps or routes that this cycle's add. That deposit may then still be changing, by tenfold or more. What one reactant deposits otherwise is named at about that share, and etching is a net loss of the metal. Such rates assume an endless supply of gas. Self-limited growth needn't be saturated, since the cycle may clear the residues that stop a reactant by itself. A window is where growth is self-limited, the metal's share of the deposit is within 9 at.% of the film's, the precursor doesn't go on depositing with its residues, and no foreign solid is named. One is named only if it's favoured at the end of every dose (in unlimited growth, of the precursor's), among the elements and the incomplete set of compounds, nearly all binary, that were calculated. The face also has to hold over one atom a nm² of each of its foreign elements, even if only in whole ligands, so a solid may be favoured within a window too. Of several, the one that gains most for each of its atoms is named, though another may be more stable. All four functionals put every checked deposition from a halide, a carbonyl or RuO4 too far uphill, by about half of its enthalpy's mean size, so a lack of growth, or etching, may be false even where they agree.", "doubt": "In the model all sites are alike, and each fragment and top has the best place that was found, so on this face every site can act as the step's edge, and the terraces have no paths of their own. As the precursor lands, a ligand already lets go of much of its hold on the metal, so its binding includes that, and its first barriers aren't those of the whole molecule. Whether a search finds such a form is partly chance, and can make similar precursors' binding differ by over 2 eV. The precursor's carbon has no sink in the model's main runs, so any that stays shuts the face, and limits the growth by assumption. A lack of deposition by the precursor alone, or a window's upper end, is therefore no sign that it's stable. In the other limit, if its carbon can also become graphite with no barrier, which may be too easy, the precursor alone first goes on depositing at 500 °C in rev-vdW-DF2. Only bare C atoms and chains become graphite, so any other fragments can jam the face, and delay that by over 100 K. Near or below the simulated amounts of C* and O*, DFT's layers rebuild the face or react, so their saturation is unsure, and a real face may go on reacting.", "rev-vdW-DF2": {"outcomes": {"50 to 225 °C": "no growth of Mo, with solid MoO2 favoured", "250 to 275 °C": "no growth of Mo, with solid C favoured", "300 to 650 °C": "no growth of Mo, with solid MoO2 favoured"}, "°C": [100, 150, 200, 250, 300, 350, 400], "Mo in a cycle": [0, 0, 0, 0, 0, 0, 0], "Mo from the precursor alone, with no sink for its carbon": [0, 0, 0, 0, 0.022, 0, 0], "Mo from the precursor alone, if its residues can form solids, and its carbon graphite, with no barrier": [0, 0, 0, 0, 0, 0, 0], "C left in broken ligands by its first dose": [9.3, 8.4, 9.2], "at_400_°C_where_the_cycles_give_no_growth": {"left_on_each_nm2": {"O*": 22}}}, "r²SCAN+rVV10": {"outcomes": {"50 to 275 °C": "no growth of Mo, with solid MoO2 favoured", "300 to 325 °C": "no growth of Mo, with solid C favoured", "350 to 650 °C": "no growth of Mo, with solid MoO2 favoured"}, "°C": [100, 150, 200, 250, 300, 350, 400], "Mo in a cycle": [0, 0, 0, 0, 0, 0, 0], "Mo from the precursor alone, with no sink for its carbon": [0, 0, 0, 0, 0, 0.015, 0], "Mo from the precursor alone, if its residues can form solids, and its carbon graphite, with no barrier": [0, 0.0065, 0.0052, 0, 0, 0, 0], "C left in broken ligands by its first dose": [10, 8.7], "at_400_°C_where_the_cycles_give_no_growth": {"left_on_each_nm2": {"O*": 22}}}, "optB88-vdW": {"outcomes": {"50 to 225 °C": "no growth of Mo, with solid MoO2 favoured", "250 to 300 °C": "no growth of Mo, with solid C favoured", "325 to 650 °C": "no growth of Mo, with solid MoO2 favoured"}, "°C": [100, 150, 200, 250, 300, 350, 400], "Mo in a cycle": [0, 0, 0, 0, 0, 0, 0], "Mo from the precursor alone, with no sink for its carbon": [0, 0, 0, 0, 0.019, 0, 0], "Mo from the precursor alone, if its residues can form solids, and its carbon graphite, with no barrier": [0, 0, 0, 0, 0, 0, 0], "C left in broken ligands by its first dose": [8.2, 8.5], "at_400_°C_where_the_cycles_give_no_growth": {"left_on_each_nm2": {"O*": 22}}}, "RPBE": {"outcomes": {"50 to 150 °C": "no growth of Mo, with solid Mo4O11 favoured", "175 to 200 °C": "no growth of Mo, with solid C favoured", "225 to 625 °C": "no growth of Mo, with solid Mo4O11 favoured", "650 °C": "etching, with solid Mo4O11 favoured"}, "°C": [100, 150, 200, 250, 300, 350, 400], "Mo in a cycle": [0, 0, 0, 0, 0, 0, 0], "Mo from the precursor alone, with no sink for its carbon": [0, 0, 0, 0, 0, 0.016, 0], "Mo from the precursor alone, if its residues can form solids, and its carbon graphite, with no barrier": [0, 0, -0.0098, 0, 0, 0, 0.12], "C left in broken ligands by its first dose": [8.9, 10, 9.9, 9.8, 7.7, 6.8, 6.1], "at_400_°C_where_the_cycles_give_no_growth": {"left_on_each_nm2": {"O*": 21, "CC(O)CC(C)O*": 0.073}}}, "rev-vdW-DF2, if every adsorbate crowds every other": {"50 to 75 °C": "no growth of Mo, with solid MoO2 favoured", "100 to 125 °C": "no growth of Mo, with solid C favoured", "150 to 175 °C": "no growth of Mo, with solid MoO2 favoured", "200 to 275 °C": "no growth of Mo, with solid C favoured", "300 to 650 °C": "no growth of Mo, with solid MoO2 favoured"}}, "one_simulated_cycle": {"about": "Cycle 4 of rev-vdW-DF2's simulation at 400 °C, on each nm². Only the largest amounts are given.", "doses": [{"dose": "MoO2(acac)2", "gases_given_off_less_taken_up": {"O2(g)": 0.0058}, "left_after_its_purge": {"O*": 22}}, {"dose": "O2", "gases_given_off_less_taken_up": {"O2(g)": -0.0058}, "left_after_its_purge": {"O*": 22}}]}, "simulated_window_up_to_400_°C": {"rev-vdW-DF2": "none", "r²SCAN+rVV10": "none", "optB88-vdW": "none", "RPBE": "none", "agreement": "No functional has one.", "rev-vdW-DF2, if every adsorbate crowds every other": "none"}}